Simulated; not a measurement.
{"material": "amorphous SiO₂/largely crystalline HfO₂ with an oxide layer of 50% Ca and 50% Nb, at 3.6×10¹⁴ cations/cm²", "family": "thinner and thicker dipole layers between amorphous silica and largely crystalline hafnia", "design": {"dopant": "Ca", "codopant": "Nb", "share": 50, "cations": 4}, "added_cations_1e14_per_cm2": {"Ca": 1.81, "Nb": 1.81}, "method": "Learned potentials made this structure. NEP89 quenched the two films, and PET-MAD relaxed them, and then, with every mass set to 25 u, melted the middle of the stack at 5000 K, held it at 3200 K for 4.5 ps, cooled it to 1400 K in 9 ps and then to 100 K, and relaxed it. r²SCAN at 500 eV (PAW, Γ point, dipole correction) then relaxed it for up to 12 steps, towards 0.12 eV/Å. Atoms tagged 0 stayed where the potentials put them, and those tagged 2 moved as one body. The undoped stacks' and crystalline oxides' values were calculated beforehand in the DFT code, with the same PAW files. A threshold shift is the vacuum step of a blank, which is the same stack with a layer of HfO₂, less this stack's. The blank's layer has as many cations as this one. What HSE06 adds to the blank is taken from a blank with eight. No cell was tested for whether bonds still join the silica to the hafnia.", "check_against_measurements": "At this dose the method failed its check. With La, Al and Y, mean shifts from the blank were 0.165 V off, where predicting no shift gives 0.166, though the three came out in the measured order. From the stack with no layer, which wasn't the check's zero, they were 0.05 V off. The measured values were interpolated or scaled from other doses, and the other elements and quantities are unchecked at this one. No measured shift was compared for Ca. No measured shift was compared for Nb.", "limits": "There is no silicon channel, gate metal or fixed charge, and the layer was put at the interface by hand. The potentials have no explicit long-range electrostatics. PET-MAD's energies favour large dipoles more than r²SCAN's do, so it probably exaggerates differences between layers. The slab's free faces can set its gap. The melt's height is fixed by an assumed volume for each oxide, which the added thickness mostly repeats.", "note": "This is one small glass. Its step scatters from glass to glass by 0.6 to 1.2 V, depending on the layer, so only the mean of many is a prediction. A state's shares are as the DFT code divides it among the atoms, and another division would give other shares.", "zero_of_the_shifts": "The blank only adds HfO₂ to HfO₂, which should shift nothing, yet its vacuum step lies 0.21 ± 0.05 V from that of the stack with no layer, for an unknown cause. So the zero of these shifts is unsure by about that much, and those from the blank were mostly more negative than the measured ones.", "threshold_shift_of_all_cells_V": {"mean": -0.224, "standard_error": 0.067, "cells": 128, "mean_from_the_stack_with_no_layer": -0.011}, "r2SCAN": {"vacuum_step_hafnia_less_silica_eV": -0.378, "slab_gap_eV": 4.069, "highest_filled_state_shares": {"O": 0.95, "Si": 0.0, "Hf": 0.05, "Ca": 0.01, "Nb": 0.0}, "lowest_empty_state_shares": {"O": 0.34, "Si": 0.01, "Hf": 0.09, "Ca": 0.0, "Nb": 0.56}, "threshold_shift_V": -1.324, "largest_force_left_eV_per_angstrom": 0.113, "dopants": {"Ca": {"effective_coordination_number": 4.61, "oxygen_bond_angstrom": 2.35, "share_of_its_oxygens_on_Si": 0.22, "share_of_its_oxygens_on_Hf": 0.78}, "Nb": {"effective_coordination_number": 4.59, "oxygen_bond_angstrom": 1.905, "share_of_its_oxygens_on_Si": 0.3, "share_of_its_oxygens_on_Hf": 0.7}}, "Si_O_Si_bridges": 44, "oxygens_on_one_Si": 8, "O_O_bonds": 0}, "structure_from_the_learned_potentials": {"cell_angstrom": [10.5, 10.5, 28.0], "elements": "O Si Si O O Si Si O O Si O O Si O O O O O Si O O O O O O O O O Si O O Si O O O Si Si O O O Si O O O Si O O Si O O Si Si Si O Si O O O O Si O O Si Si Si O Si Si O O O O O O Hf O Hf Hf O O O O Hf Hf O Hf O O O O O O Hf Hf O O Hf Hf O O Hf O O Hf Hf O O O O Hf Hf O O Hf O O Hf O O O O O Hf O O Hf O Hf O Hf O O O O Hf O O O Hf O O O O Hf O Ca Nb O O O Ca O Nb O O", "tags": "01110100000101101000111101010101000000001111011110100011100101011101100111221122212122111222121122112212222111121121112212121211122222121122112111111111111", "positions_angstrom": [[0.079, 10.281, 7.677], [1.706, 4.692, 13.473], [5.127, 3.391, 11.241], [1.194, 3.74, 9.862], [1.404, 2.57, 7.473], [6.214, 3.938, 8.697], [5.028, 10.358, 7.041], [2.867, 2.865, 5.363], [10.083, 4.404, 7.697], [9.795, 4.608, 6.085], [2.537, 8.238, 8.445], [2.197, 5.837, 12.471], [1.362, 2.436, 5.852], [10.32, 1.48, 14.301], [5.956, 0.025, 13.45], [9.0, 10.304, 5.518], [5.069, 7.696, 14.113], [5.268, 10.115, 8.62], [1.043, 3.939, 8.273], [8.203, 4.44, 5.734], [8.148, 9.362, 9.141], [4.162, 7.115, 11.294], [9.78, 0.875, 10.047], [0.626, 9.33, 9.876], [4.459, 1.349, 6.738], [1.746, 1.364, 10.617], [0.972, 0.906, 5.461], [8.162, 1.226, 12.568], [0.024, 10.211, 6.039], [5.738, 2.925, 9.799], [4.045, 9.175, 6.508], [1.944, 2.914, 11.062], [6.815, 3.069, 7.517], [0.403, 8.743, 5.518], [2.076, 5.134, 7.878], [9.358, 0.05, 8.729], [3.682, 5.298, 8.1], [0.218, 3.483, 5.325], [10.279, 6.094, 5.635], [7.656, 1.917, 5.398], [5.294, 6.317, 10.365], [0.592, 10.299, 12.297], [0.38, 5.091, 14.294], [3.535, 3.22, 11.189], [0.621, 7.326, 6.258], [4.089, 5.404, 9.613], [7.825, 1.365, 15.173], [6.66, 0.757, 12.199], [6.086, 7.772, 9.91], [2.228, 7.192, 6.048], [8.825, 1.89, 13.934], [4.264, 2.882, 6.209], [7.805, 0.562, 6.263], [8.265, 0.832, 7.808], [0.603, 0.222, 10.763], [5.654, 2.125, 12.154], [6.477, 5.422, 9.115], [6.435, 10.212, 6.259], [4.238, 3.925, 7.466], [1.959, 9.883, 13.131], [4.31, 6.599, 7.346], [2.324, 8.441, 12.492], [3.308, 7.849, 7.056], [2.572, 7.126, 11.614], [1.12, 7.969, 9.128], [6.518, 10.345, 10.889], [7.058, 3.302, 5.946], [6.528, 9.35, 9.588], [5.569, 3.189, 14.543], [5.545, 3.432, 5.329], [0.199, 7.421, 7.843], [2.961, 4.635, 14.518], [9.496, 7.25, 18.942], [1.727, 2.479, 17.308], [4.164, 3.701, 21.15], [0.282, 3.704, 22.624], [5.585, 8.795, 18.553], [0.382, 5.667, 18.439], [5.579, 5.456, 20.667], [3.05, 5.451, 20.862], [2.724, 0.2, 22.672], [5.592, 4.952, 11.577], [6.828, 1.95, 22.25], [6.685, 2.797, 16.18], [8.301, 5.451, 20.862], [6.828, 8.95, 22.25], [7.469, 9.142, 18.123], [1.532, 7.427, 18.43], [7.461, 9.055, 15.6], [7.973, 7.2, 22.674], [5.533, 3.704, 22.622], [5.577, 1.954, 20.664], [3.064, 3.73, 16.395], [1.579, 8.949, 22.251], [7.856, 6.296, 15.064], [10.04, 3.757, 18.946], [1.578, 5.45, 22.252], [4.165, 7.201, 21.151], [9.864, 1.423, 16.823], [4.928, 8.495, 16.697], [1.578, 1.95, 22.25], [0.283, 0.204, 22.623], [2.62, 2.145, 14.979], [9.416, 3.701, 21.15], [9.415, 7.203, 21.15], [0.282, 7.206, 22.626], [0.328, 1.955, 20.666], [6.793, 1.178, 17.51], [9.576, 0.225, 19.04], [8.338, 7.441, 16.981], [5.485, 5.301, 18.462], [3.051, 8.95, 20.862], [1.634, 9.814, 14.711], [4.321, 1.49, 14.092], [7.974, 0.2, 22.673], [1.422, 10.484, 17.694], [8.361, 0.061, 16.899], [4.154, 3.695, 19.078], [2.723, 7.198, 22.674], [3.05, 1.953, 20.861], [4.486, 0.106, 15.424], [8.3, 8.952, 20.862], [1.159, 0.96, 15.764], [2.724, 3.7, 22.675], [8.395, 3.827, 16.35], [9.414, 0.202, 21.149], [4.588, 0.084, 18.994], [5.23, 1.985, 18.593], [6.543, 3.626, 18.136], [4.164, 0.202, 21.149], [5.532, 0.205, 22.623], [0.33, 5.456, 20.668], [8.301, 1.952, 20.86], [5.532, 7.204, 22.625], [0.376, 9.023, 18.519], [0.329, 8.954, 20.666], [1.925, 5.121, 17.31], [6.829, 6.675, 17.988], [6.829, 5.45, 22.251], [5.579, 8.954, 20.667], [4.411, 7.149, 19.013], [4.606, 2.43, 16.765], [7.974, 3.7, 22.674], [0.276, 1.925, 18.528], [1.501, 6.989, 10.357], [5.187, 5.453, 14.182], [9.109, 4.937, 15.095], [3.153, 0.445, 12.854], [9.807, 5.99, 16.722], [9.749, 8.983, 16.832], [3.111, 7.09, 16.942], [1.381, 3.392, 12.505], [5.642, 9.139, 14.999], [8.649, 3.521, 13.795], [4.584, 5.252, 16.643]]}, "structure_after_r2SCAN": {"cell_angstrom": [10.5, 10.5, 28.0], "elements": "O Si Si O O Si Si O O Si O O Si O O O O O Si O O O O O O O O O Si O O Si O O O Si Si O O O Si O O O Si O O Si O O Si Si Si O Si O O O O Si O O Si Si Si O Si Si O O O O O O Hf O Hf Hf O O O O Hf Hf O Hf O O O O O O Hf Hf O O Hf Hf O O Hf O O Hf Hf O O O O Hf Hf O O Hf O O Hf O O O O O Hf O O Hf O Hf O Hf O O O O Hf O O O Hf O O O O Hf O Ca Nb O O O Ca O Nb O O", "tags": "01110100000101101000111101010101000000001111011110100011100101011101100111221122212122111222121122112212222111121121112212121211122222121122112111111111111", "positions_angstrom": [[0.079, 10.281, 7.677], [1.455, 4.596, 13.493], [5.041, 3.297, 11.261], [1.152, 3.696, 9.855], [1.404, 2.57, 7.473], [6.188, 3.88, 8.731], [5.028, 10.358, 7.041], [2.867, 2.865, 5.363], [10.083, 4.404, 7.697], [9.795, 4.608, 6.085], [2.537, 8.238, 8.445], [2.071, 5.713, 12.503], [1.362, 2.436, 5.852], [10.059, 1.283, 14.398], [5.678, -0.137, 13.496], [9.0, 10.304, 5.518], [4.754, 7.496, 14.176], [5.268, 10.115, 8.62], [1.043, 3.939, 8.273], [8.203, 4.44, 5.734], [8.102, 9.369, 9.161], [4.082, 7.019, 11.371], [9.749, 0.859, 10.055], [0.605, 9.3, 9.866], [4.459, 1.349, 6.738], [1.695, 1.301, 10.643], [0.972, 0.906, 5.461], [7.947, 1.017, 12.676], [0.024, 10.211, 6.039], [5.652, 2.857, 9.798], [4.045, 9.175, 6.508], [1.857, 2.858, 11.077], [6.815, 3.069, 7.517], [0.403, 8.743, 5.518], [2.076, 5.134, 7.878], [9.358, 0.05, 8.729], [3.682, 5.298, 8.1], [0.218, 3.483, 5.325], [10.279, 6.094, 5.635], [7.656, 1.917, 5.398], [5.229, 6.256, 10.423], [0.435, 10.203, 12.299], [0.063, 4.998, 14.21], [3.441, 3.187, 11.207], [0.621, 7.326, 6.258], [4.037, 5.39, 9.618], [7.542, 1.17, 15.262], [6.438, 0.605, 12.283], [6.006, 7.721, 9.937], [2.228, 7.192, 6.048], [8.562, 1.698, 14.043], [4.264, 2.882, 6.209], [7.805, 0.562, 6.263], [8.265, 0.832, 7.808], [0.544, 0.171, 10.787], [5.509, 2.015, 12.169], [6.445, 5.356, 9.167], [6.435, 10.212, 6.259], [4.238, 3.925, 7.466], [1.754, 9.738, 13.178], [4.31, 6.599, 7.346], [2.151, 8.307, 12.538], [3.308, 7.849, 7.056], [2.483, 7.013, 11.665], [1.124, 7.939, 9.137], [6.387, 10.231, 10.943], [7.058, 3.302, 5.946], [6.478, 9.302, 9.612], [5.287, 3.005, 14.628], [5.545, 3.432, 5.329], [0.199, 7.421, 7.843], [2.628, 4.481, 14.619], [9.132, 6.98, 18.999], [1.42, 2.21, 17.396], [3.801, 3.428, 21.224], [-0.081, 3.431, 22.699], [5.229, 8.537, 18.623], [0.022, 5.407, 18.503], [5.216, 5.183, 20.742], [2.687, 5.178, 20.936], [2.361, -0.073, 22.747], [5.519, 4.857, 11.59], [6.465, 1.677, 22.325], [6.403, 2.601, 16.28], [7.938, 5.178, 20.937], [6.466, 8.676, 22.325], [7.114, 8.89, 18.19], [1.165, 7.158, 18.505], [7.123, 8.841, 15.675], [7.61, 6.926, 22.749], [5.17, 3.431, 22.697], [5.214, 1.681, 20.739], [2.741, 3.494, 16.478], [1.216, 8.676, 22.326], [7.515, 6.091, 15.096], [9.695, 3.494, 19.009], [1.215, 5.177, 22.327], [3.802, 6.928, 21.226], [9.557, 1.165, 16.903], [4.591, 8.278, 16.754], [1.215, 1.677, 22.325], [-0.08, -0.069, 22.698], [2.324, 1.943, 15.051], [9.053, 3.428, 21.225], [9.052, 6.93, 21.225], [-0.081, 6.932, 22.701], [-0.035, 1.682, 20.741], [6.495, 0.967, 17.603], [9.232, -0.036, 19.11], [7.986, 7.204, 17.062], [5.14, 5.05, 18.561], [2.688, 8.677, 20.937], [1.391, 9.633, 14.743], [4.051, 1.322, 14.188], [7.611, -0.073, 22.747], [1.093, 10.203, 17.763], [8.032, -0.176, 16.986], [3.815, 3.432, 19.146], [2.36, 6.925, 22.749], [2.687, 1.68, 20.936], [4.201, -0.076, 15.495], [7.937, 8.678, 20.937], [0.875, 0.728, 15.855], [2.361, 3.427, 22.75], [8.082, 3.664, 16.375], [9.051, -0.071, 21.224], [4.251, -0.177, 19.061], [4.898, 1.723, 18.656], [6.22, 3.391, 18.228], [3.801, -0.071, 21.224], [5.169, -0.068, 22.698], [-0.034, 5.182, 20.742], [7.938, 1.679, 20.935], [5.169, 6.931, 22.7], [0.028, 8.767, 18.599], [-0.034, 8.681, 20.741], [1.568, 4.857, 17.386], [6.471, 6.426, 18.049], [6.466, 5.177, 22.326], [5.216, 8.681, 20.742], [4.05, 6.891, 19.077], [4.301, 2.201, 16.828], [7.611, 3.427, 22.749], [-0.056, 1.67, 18.603], [1.485, 6.93, 10.343], [4.892, 5.266, 14.321], [8.816, 4.784, 15.114], [2.938, 0.305, 12.898], [9.499, 5.772, 16.752], [9.402, 8.732, 16.911], [2.761, 6.839, 17.026], [1.224, 3.292, 12.5], [5.319, 8.94, 15.061], [8.394, 3.322, 13.864], [4.253, 5.014, 16.733]]}, "run_times": ["melt and quench of 2 cells with the learned potential PET-MAD, 64 runs (155 atoms): 2,238 to 5,243 s each on 4 vCPUs (AMD EPYC, Intel Xeon).", "r²SCAN relaxation, 128 runs (155 atoms): 98 to 640 s each on 16 vCPUs (AMD EPYC, Intel Xeon).", "HSE06 single point, 4 runs (155 atoms): 400 to 647 s each on 16 vCPUs (AMD EPYC)."]}